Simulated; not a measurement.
{"material": "amorphous SiO₂/largely crystalline HfO₂ with an oxide layer of 75% Po and 25% Ra", "family": "dipole layers between amorphous silica and largely crystalline hafnia", "design": {"dopant": "Ra", "codopant": "Po", "share": 75}, "added_cations_1e14_per_cm2": {"Po": 5.44, "Ra": 1.81}, "method": "Learned potentials made this structure. NEP89 quenched the two films, and PET-MAD relaxed them, and then, with every mass set to 25 u, melted the middle of the stack at 5000 K, held it at 3200 K for 4.5 ps, cooled it to 1400 K in 9 ps and then to 100 K, and relaxed it. r²SCAN at 500 eV (PAW, Γ point, dipole correction) then relaxed it for up to 12 steps, towards 0.12 eV/Å. Atoms tagged 0 stayed where the potentials put them, and those tagged 2 moved as one body. The undoped stacks' and crystalline oxides' values were calculated beforehand in the DFT code, with the same PAW files. A threshold shift is the vacuum step of a blank, which is the same stack with a layer of HfO₂, less this stack's.", "check_against_measurements": "This method missed its check: for six elements, differences between mean shifts were 0.32 V off, where 0.25 was allowed and predicting no change gives 0.44. That supports a large change's direction, and not its size. The other quantities are unchecked. No measured shift was compared for Po. No measured shift was compared for Ra.", "limits": "There is no silicon channel, gate metal or fixed charge, and the layer was put at the interface by hand. The potentials have no explicit long-range electrostatics. PET-MAD's energies favour large dipoles more than r²SCAN's do, so it probably exaggerates differences between layers. The slab's free faces can set its gap. The melt's height is fixed by an assumed volume for each oxide, which the added thickness mostly repeats.", "note": "This is one small glass. Its step scatters from glass to glass by 0.6 to 1.2 V, depending on the layer, so only the mean of many is a prediction. A state's shares are as the DFT code divides it among the atoms, and another division would give other shares.", "zero_of_the_shifts": "The blank only adds HfO₂ to HfO₂, which should shift nothing, yet its vacuum step lies 0.26 ± 0.05 V from that of the stack with no layer, for an unknown cause. So the zero of these shifts is unsure by about that much, and those from the blank were mostly more negative than the measured ones.", "threshold_shift_of_all_cells_V": {"mean": -1.266, "standard_error": 0.074, "cells": 126, "mean_from_the_stack_with_no_layer": -0.997}, "r2SCAN": {"vacuum_step_hafnia_less_silica_eV": -0.397, "slab_gap_eV": 3.052, "highest_filled_state_shares": {"O": 0.95, "Si": 0.0, "Hf": 0.05, "Po": 0.0, "Ra": 0.0}, "lowest_empty_state_shares": {"O": 0.52, "Si": 0.02, "Hf": 0.06, "Po": 0.4, "Ra": 0.01}, "threshold_shift_V": -1.248, "largest_force_left_eV_per_angstrom": 0.88, "dopants": {"Po": {"effective_coordination_number": 3.51, "oxygen_bond_angstrom": 2.061, "share_of_its_oxygens_on_Si": 0.1, "share_of_its_oxygens_on_Hf": 0.81}, "Ra": {"effective_coordination_number": 8.26, "oxygen_bond_angstrom": 2.933, "share_of_its_oxygens_on_Si": 0.06, "share_of_its_oxygens_on_Hf": 0.81}}, "Si_O_Si_bridges": 45, "oxygens_on_one_Si": 6, "O_O_bonds": 0}, "structure_from_the_learned_potentials": {"cell_angstrom": [10.5, 10.5, 30.0], "elements": "O O O O O O Si Si Si O O O Si O Si Si Si Si O O O O O Si O O O Si O O Si O O O Si O O O Si O O Si O O O O O Si Si O Si O O O O O Si O O Si O Si O Si Si Si O O Si O O O O Hf Hf O Hf Hf O O Hf O O O Hf O O O O O O O Hf O Hf O O O O O Hf Hf O O O Hf Hf Hf O Hf O Hf O O O Hf O Hf O O O O O Hf O O O O O Hf O O Hf O Hf O O O Hf O O Hf Hf O Po O O Ra Ra Po O O Po O Po O O O Po O O Po O O O O", "tags": "1100110000001101000110000111010110110110110000010000101110000101010101111222211212222121212221212122212221121111211212122121111222121111111122121111111111111111111111", "positions_angstrom": [[1.006, 6.863, 11.723], [3.35, 5.403, 10.774], [2.245, 6.961, 6.172], [9.739, 0.756, 5.386], [2.861, 2.959, 11.522], [6.794, 9.972, 10.471], [4.377, 3.445, 6.954], [8.325, 4.834, 6.734], [2.793, 5.748, 7.101], [3.972, 4.904, 6.322], [1.731, 2.239, 9.024], [9.006, 8.667, 5.714], [7.397, 0.261, 11.746], [0.838, 1.364, 11.307], [6.05, 4.673, 8.962], [10.445, 10.493, 11.27], [5.438, 9.182, 6.79], [8.047, 7.608, 6.511], [8.058, 1.578, 7.157], [5.214, 3.948, 11.941], [4.189, 7.885, 10.523], [2.16, 9.079, 7.923], [0.265, 2.458, 6.962], [9.608, 6.411, 8.745], [4.755, 3.789, 8.514], [6.926, 3.759, 9.98], [1.582, 7.952, 14.098], [3.618, 4.359, 11.974], [3.973, 8.956, 6.115], [9.897, 5.27, 12.858], [6.451, 1.424, 7.034], [9.919, 2.834, 13.775], [9.316, 2.587, 16.302], [10.213, 9.863, 7.593], [0.082, 5.552, 11.405], [0.698, 4.126, 10.831], [1.187, 9.284, 5.515], [5.644, 6.059, 9.614], [6.614, 3.268, 11.473], [9.506, 5.06, 7.847], [9.484, 6.027, 10.303], [1.228, 8.279, 12.571], [5.422, 9.258, 8.433], [1.712, 4.614, 7.572], [3.032, 2.526, 6.84], [6.487, 8.022, 6.384], [5.645, 2.652, 6.322], [4.091, 6.477, 9.829], [9.346, 2.083, 6.296], [3.34, 6.514, 8.413], [2.411, 8.58, 6.387], [6.914, 4.845, 7.581], [8.933, 0.57, 11.364], [8.411, 7.38, 8.12], [0.368, 9.629, 9.964], [7.196, 10.086, 13.198], [1.499, 2.68, 10.627], [0.404, 7.352, 8.516], [8.251, 6.157, 5.797], [1.647, 2.975, 7.595], [6.047, 0.08, 6.231], [3.905, 9.182, 11.387], [5.942, 1.275, 8.567], [8.97, 4.087, 13.497], [10.173, 9.781, 5.972], [5.6, 10.45, 9.484], [8.738, 3.546, 5.812], [4.27, 10.495, 10.454], [0.667, 8.96, 8.537], [7.783, 3.813, 12.425], [1.618, 3.752, 15.681], [6.528, 1.676, 11.729], [2.394, 4.516, 20.992], [2.254, 4.5, 23.082], [9.251, 4.494, 23.088], [0.502, 0.359, 22.79], [0.508, 7.084, 24.183], [7.547, 8.676, 20.26], [9.48, 8.341, 18.548], [7.505, 5.609, 22.803], [9.255, 3.446, 18.016], [7.505, 0.36, 22.797], [5.757, 5.94, 24.614], [0.487, 3.08, 22.599], [4.004, 1.831, 24.183], [7.395, 9.429, 15.743], [2.252, 0.691, 24.6], [5.782, 4.626, 20.993], [5.751, 3.128, 24.568], [8.452, 5.39, 18.263], [2.262, 8.384, 24.546], [4.021, 8.333, 22.595], [0.499, 1.832, 24.182], [4.709, 9.202, 12.776], [4.012, 7.086, 24.182], [4.691, 10.464, 15.112], [9.258, 8.381, 24.56], [7.464, 3.307, 19.032], [2.258, 5.944, 24.606], [2.246, 3.13, 24.549], [5.758, 9.746, 23.078], [5.889, 8.834, 14.395], [9.254, 0.686, 24.608], [4.007, 0.36, 22.788], [5.762, 8.382, 24.558], [7.552, 5.112, 20.234], [6.092, 9.71, 17.443], [5.757, 4.495, 23.091], [6.388, 6.976, 13.989], [4.107, 3.517, 20.378], [9.28, 4.429, 20.931], [4.501, 6.45, 17.568], [5.749, 0.685, 24.606], [9.238, 9.618, 20.939], [0.869, 6.868, 19.856], [7.502, 1.832, 24.19], [5.753, 5.246, 16.398], [9.253, 9.745, 23.081], [2.93, 6.274, 16.373], [9.26, 5.938, 24.612], [4.012, 3.081, 22.602], [2.225, 1.112, 14.368], [4.009, 5.608, 22.798], [1.1, 1.498, 18.906], [4.322, 4.716, 18.707], [10.011, 0.263, 15.425], [2.226, 9.513, 20.969], [9.245, 3.129, 24.566], [7.5, 3.079, 22.605], [2.256, 9.75, 23.075], [7.308, 10.404, 19.044], [0.504, 5.606, 22.797], [3.975, 9.244, 20.047], [1.073, 10.022, 18.83], [0.645, 5.035, 20.326], [5.44, 1.942, 20.107], [1.549, 1.508, 17.031], [3.795, 7.608, 19.05], [0.436, 8.739, 20.225], [4.916, 2.715, 14.6], [0.502, 8.331, 22.597], [7.51, 7.086, 24.19], [0.646, 2.028, 15.234], [7.511, 8.33, 22.6], [7.442, 1.594, 20.243], [6.643, 7.986, 18.459], [0.022, 9.393, 12.478], [2.088, 9.305, 16.329], [4.298, 2.516, 17.127], [8.78, 7.119, 17.143], [5.078, 8.186, 16.297], [0.034, 6.3, 16.455], [4.113, 1.206, 13.57], [2.36, 9.164, 11.794], [1.577, 5.646, 14.983], [3.288, 4.949, 13.426], [9.582, 1.793, 19.133], [2.814, 2.15, 19.619], [8.07, 0.931, 15.289], [0.592, 3.868, 18.719], [6.76, 1.147, 16.875], [6.055, 5.03, 14.428], [8.186, 6.877, 20.479], [5.761, 9.402, 20.945], [4.366, 10.231, 18.338], [8.119, 4.672, 14.778]]}, "structure_after_r2SCAN": {"cell_angstrom": [10.5, 10.5, 30.0], "elements": "O O O O O O Si Si Si O O O Si O Si Si Si Si O O O O O Si O O O Si O O Si O O O Si O O O Si O O Si O O O O O Si Si O Si O O O O O Si O O Si O Si O Si Si Si O O Si O O O O Hf Hf O Hf Hf O O Hf O O O Hf O O O O O O O Hf O Hf O O O O O Hf Hf O O O Hf Hf Hf O Hf O Hf O O O Hf O Hf O O O O O Hf O O O O O Hf O O Hf O Hf O O O Hf O O Hf Hf O Po O O Ra Ra Po O O Po O Po O O O Po O O Po O O O O", "tags": "1100110000001101000110000111010110110110110000010000101110000101010101111222211212222121212221212122212221121111211212122121111222121111111122121111111111111111111111", "positions_angstrom": [[1.101, 6.919, 11.635], [3.431, 5.432, 10.827], [2.245, 6.961, 6.172], [9.739, 0.756, 5.386], [2.998, 2.941, 11.402], [6.895, 10.009, 10.409], [4.377, 3.445, 6.954], [8.325, 4.834, 6.734], [2.793, 5.748, 7.101], [3.972, 4.904, 6.322], [1.731, 2.239, 9.024], [9.006, 8.667, 5.714], [7.498, 0.303, 11.681], [0.935, 1.373, 11.333], [6.05, 4.673, 8.962], [10.546, 10.501, 11.281], [5.438, 9.182, 6.79], [8.047, 7.608, 6.511], [8.058, 1.578, 7.157], [5.309, 3.954, 11.966], [4.166, 7.92, 10.486], [2.16, 9.079, 7.923], [0.265, 2.458, 6.962], [9.608, 6.411, 8.745], [4.755, 3.789, 8.514], [6.979, 3.799, 9.964], [1.714, 7.878, 14.055], [3.69, 4.325, 11.979], [3.973, 8.956, 6.115], [10.06, 5.317, 12.851], [6.451, 1.424, 7.034], [10.038, 2.848, 13.728], [9.424, 2.477, 16.305], [10.213, 9.863, 7.593], [0.197, 5.582, 11.378], [0.806, 4.143, 10.828], [1.187, 9.284, 5.515], [5.657, 6.073, 9.597], [6.725, 3.334, 11.477], [9.506, 5.06, 7.847], [9.542, 6.006, 10.304], [1.33, 8.284, 12.553], [5.422, 9.258, 8.433], [1.712, 4.614, 7.572], [3.032, 2.526, 6.84], [6.487, 8.022, 6.384], [5.645, 2.652, 6.322], [4.108, 6.493, 9.827], [9.346, 2.083, 6.296], [3.34, 6.514, 8.413], [2.411, 8.58, 6.387], [6.914, 4.845, 7.581], [9.04, 0.586, 11.326], [8.411, 7.38, 8.12], [0.437, 9.641, 9.966], [7.264, 10.154, 13.127], [1.586, 2.681, 10.623], [0.404, 7.352, 8.516], [8.251, 6.157, 5.797], [1.647, 2.975, 7.595], [6.047, 0.08, 6.231], [3.991, 9.191, 11.427], [5.942, 1.275, 8.567], [9.13, 4.128, 13.468], [10.173, 9.781, 5.972], [5.644, 10.447, 9.48], [8.738, 3.546, 5.812], [4.374, 10.514, 10.514], [0.667, 8.96, 8.537], [7.905, 3.897, 12.41], [0.807, 4.129, 15.988], [6.673, 1.736, 11.679], [2.929, 4.714, 20.981], [2.804, 4.697, 23.061], [9.801, 4.691, 23.067], [1.052, 0.556, 22.769], [1.058, 7.281, 24.162], [8.107, 8.889, 20.22], [9.834, 8.511, 18.688], [8.055, 5.806, 22.782], [9.82, 3.671, 17.81], [8.055, 0.557, 22.776], [6.307, 6.137, 24.593], [1.037, 3.278, 22.578], [4.554, 2.028, 24.162], [7.678, 9.448, 15.636], [2.802, 0.888, 24.579], [6.281, 4.697, 20.968], [6.301, 3.325, 24.546], [9.089, 5.592, 18.239], [2.812, 8.581, 24.525], [4.571, 8.53, 22.574], [1.048, 2.029, 24.161], [4.824, 9.117, 12.784], [4.562, 7.283, 24.161], [4.869, 10.56, 15.058], [9.808, 8.578, 24.539], [8.001, 3.507, 18.875], [2.808, 6.141, 24.585], [2.796, 3.327, 24.528], [6.308, 9.942, 23.057], [6.076, 8.856, 14.364], [9.804, 0.883, 24.587], [4.557, 0.557, 22.767], [6.312, 8.579, 24.537], [8.041, 5.152, 20.223], [6.423, 9.769, 17.392], [6.307, 4.692, 23.07], [6.651, 7.03, 13.933], [4.579, 3.634, 20.392], [9.823, 4.678, 20.935], [4.8, 6.466, 17.58], [6.299, 0.882, 24.585], [9.773, 9.81, 20.927], [1.341, 7.056, 19.835], [8.051, 2.029, 24.169], [6.154, 5.404, 16.431], [9.803, 9.942, 23.06], [3.199, 6.209, 16.43], [9.81, 6.135, 24.591], [4.562, 3.278, 22.581], [2.571, 1.667, 14.446], [4.559, 5.805, 22.777], [1.519, 1.702, 18.94], [4.708, 4.801, 18.696], [10.404, 0.393, 15.304], [2.755, 9.694, 20.938], [9.795, 3.326, 24.545], [8.05, 3.276, 22.584], [2.806, 9.947, 23.054], [7.784, 10.563, 18.918], [1.054, 5.803, 22.776], [4.515, 9.298, 20.129], [1.483, 10.217, 18.81], [1.177, 5.214, 20.321], [5.928, 2.123, 19.878], [1.812, 1.805, 17.031], [4.348, 7.667, 19.116], [0.97, 8.929, 20.245], [5.49, 2.736, 14.581], [1.052, 8.528, 22.576], [8.06, 7.283, 24.168], [0.825, 2.228, 15.268], [8.061, 8.527, 22.579], [7.903, 1.77, 20.038], [7.198, 8.136, 18.3], [0.099, 9.378, 12.473], [2.352, 9.463, 16.329], [4.736, 2.512, 17.194], [9.101, 7.374, 17.268], [5.324, 8.277, 16.269], [0.549, 7.013, 16.454], [4.402, 1.393, 13.648], [2.446, 9.252, 11.85], [1.671, 5.852, 15.187], [3.272, 4.765, 13.435], [10.019, 2.042, 19.056], [3.26, 2.255, 19.659], [8.36, 0.955, 15.223], [1.105, 4.017, 18.757], [7.005, 1.156, 16.75], [6.299, 5.125, 14.452], [8.265, 6.997, 20.365], [6.327, 9.647, 20.907], [4.778, 10.279, 18.392], [8.317, 4.711, 14.768]]}, "run_times": ["melt and quench of 2 cells with the learned potential PET-MAD, 64 runs (166 atoms): 2,063 to 6,003 s each on 4 vCPUs (AMD EPYC, Intel Xeon).", "r²SCAN relaxation, 128 runs (166 atoms): 557 to 3,109 s each on 16 vCPUs (AMD EPYC, Intel Xeon).", "HSE06 single point, 4 runs (166 atoms): 847 to 1,569 s each on 16 vCPUs (AMD EPYC, Intel Xeon)."]}